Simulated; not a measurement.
{"formula": "Ta3Se2", "space_group": "Aem2", "property": "relaxed structure and formation energy", "method": {"name": "r²SCAN+rVV10", "program": "dft", "known_error": "On layered crystals in our tests, it missed measured formation enthalpies by 0.08 eV per atom and volumes by 1.9% on average. Its competing phases and elements may have used one too. Put on one zero, their energies agreed within 0.13 meV per atom in nine of ten, but about one magnetic run in fifty ended in another state."}, "notes": ["A learned potential took the relaxation's first steps, and DFT finished it. No distortion of lower symmetry was looked for, except any that an order of spins or orbitals brings, so the crystal may be unstable against one.", "The values with spin–orbit coupling rest on a further run, with no atom moved. All the others leave it out.", "The hull is built from a list of measured and predicted phases of these elements, in the same method. Most of those were relaxed by a learned potential and then loosely by DFT, which in a few left the potential's cell as it was.", "In our tests the cohesive energies of 22 transition metals missed by 0.4 eV per atom on average, and a compound carries its elements' errors in proportion.", "A label such as Ta1 counts that element's sites, in the structure's order.", "The formation energy is relative to bcc Ta and trigonal Se.", "Our list of phases has no other structure of this formula, so none was compared.", "Its band edges weren't searched for again with spin–orbit coupling, so its gap with that may be too wide. Its two gaps alone don't show whether spin–orbit coupling has inverted the bands."], "caution": "Some of these results are doubtful; see the notes after them.", "structure": {"cell": {"a": 7.687, "b": 18.006, "c": 5.716}, "sites": [["Ta", "4c", 0.004, 0.25, 0], ["Ta", "4c", 0.337, 0.25, 0.264], ["Ta", "8d", 0.1008, 0.1157, 0.2526], ["Ta", "8d", 0.2738, 0.172, 0.7477], ["Se", "8d", 0.1741, 0.0423, 0.876], ["Se", "8d", 0.4182, 0.1159, 0.3782]], "relaxed_in": "r²SCAN+rVV10", "before_relaxation": {"source": "a guess, made by putting other elements into another crystal's structure, and relaxing or resizing it with learned potentials", "space_group": "Aem2", "cell": {"a": 7.587, "b": 20.747, "c": 5.647}, "sites": [["Ta", "4c", 0.0018, 0.25, 0], ["Ta", "4c", 0.3461, 0.25, 0.2616], ["Ta", "8d", 0.0945, 0.1363, 0.2412], ["Ta", "8d", 0.2805, 0.1818, 0.7481], ["Se", "8d", 0.1609, 0.0653, 0.8779], ["Se", "8d", 0.4105, 0.1287, 0.3653]]}}, "values": {"formation_energy_eV_per_atom": -0.624, "energy_above_hull_meV_per_atom": 0, "cohesive_energy_eV_per_atom": 6.71, "band_gap_eV": 0.12, "gap_is_direct": true, "least_direct_gap_eV": 0.12, "density_g_per_cm3": 11.77, "volume_Å3_per_atom": 19.78, "magnetic_order": "none", "formation_energy_with_spin_orbit_eV_per_atom": -0.626, "band_gap_with_spin_orbit_eV": 0.13, "least_direct_gap_with_spin_orbit_eV": 0.13, "dimensions_of_bonding": 3, "is_polar": true, "nearest_neighbours_Å": {"Ta–Se": 2.54, "Ta–Ta": 2.81}, "neighbours": {"Ta1": "12 Ta at 2.86 to 2.97 Å [icosahedron]", "Ta2": "2 Se at 2.58 Å (139° apart) and 10 Ta at 2.95 to 3.31 Å", "Ta3": "4 Se (1 at 2.54, 2 at 2.59 and 1 at 2.99 Å) and 8 Ta at 2.91 to 3.33 Å", "Ta4": "3 Se (1 at 2.57, 1 at 2.59 and 1 at 2.68 Å) and 9 Ta at 2.81 to 3.33 Å", "Se1": "4 Ta (1 at 2.57, 2 at 2.59 and 1 at 2.99 Å)", "Se2": "4 Ta at 2.54 to 2.68 Å"}, "lowest_mixture_of_other_formulas": [{"formula": "Ta2Se", "space_group": "P4/nmm", "share_of_atoms": 0.72, "formation_energy_eV_per_atom": -0.535, "structure_is_from": "the Materials Project"}, {"formula": "Ta3Se4", "space_group": "P6_3/m", "share_of_atoms": 0.28, "formation_energy_eV_per_atom": -0.842, "structure_is_by_analogy": true}], "energy_above_that_mixture_meV_per_atom": -3}, "notes_on_the_results": {"notes": ["With a gap as narrow as this crystal's, r²SCAN+rVV10 can put the wrong valley lowest, as it does in Ge.", "The crystal's relaxation moved far from the starting structure.", "Through its 2 Se, Ta2 shares corners with 6 Ta (Ta–Se–Ta 72 to 78°). Through its 4 Se, Ta3 shares an edge with 1 Ta, and corners with 10 Ta (Ta–Se–Ta 72 to 149°). Through its 3 Se, Ta4 shares corners with 9 Ta (Ta–Se–Ta 73 to 149°).", "The crystal's strongest bonds, judged by their lengths, formed layers before its relaxation, and now form a three-dimensional network. A bond that joins them, Ta–Se, has shortened from 4.28 to 2.99 Å.", "No moments survive from a start with parallel spins.", "The band gap is direct, at a point near k = (0.11, 0.44, 0). Here k is in the reciprocal axes of the conventional cell.", "In r²SCAN+rVV10, a gap as narrow as this crystal's is often half the real one, or less."]}, "run_times": {"relaxation_and_ground_state": ["The learned potential PET-MAD, first guess at the structure, which DFT may not use (20 atoms): 16 s on 4 vCPUs (AMD EPYC).", "r²SCAN+rVV10 single point, 3 runs (20 atoms): from 23 s (36 k-points, light settings) to 61 s (24 k-points, spin-polarised) on 4 vCPUs (AMD EPYC), summing to 1.8 min.", "r²SCAN+rVV10 single point, 3 runs (20 atoms): from 14 s (36 k-points, spin-polarised, light settings) to 28 s (160 k-points) on 16 vCPUs (AMD EPYC), summing to 60 s.", "r²SCAN+rVV10 relaxation, 2 runs (20 atoms): 26 s (48 k-points, 5 steps) and 1.9 min (120 k-points, 14 steps) on 16 vCPUs (AMD EPYC).", "r²SCAN+rVV10 single point with band energies, 4 runs (20 atoms, 72 k-points): from 19 s (bands at 20 k-points) to 67 s (bands at 82 k-points) on 16 vCPUs (AMD EPYC), summing to 2.4 min.", "r²SCAN+rVV10+SOC single point with band energies (20 atoms, 36 k-points, bands at 9 k-points): 47 s on 16 vCPUs (AMD EPYC).", "Together these used 1.9 vCPU-hours."]}}